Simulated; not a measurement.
{"formula": "AgB4O6F", "space_group": "C2", "property": "electric field gradients and quadrupole couplings", "method": {"name": "r²SCAN", "program": "dft", "known_error": "In our tests on 74 crystals, 83 quadrupole couplings of various elements lay typically 10% from the measured ones, and within 25% four times in five, though small ones can be far off."}, "notes": ["The gradients are for atoms at rest. Vzz is the tensor's principal value of largest size. A coupling is the size of eQVzz/h, for the isotope's tabulated quadrupole moment Q (Stone, IAEA, INDC(NDS)-0833, 2021). A site's number counts its element's sites in the structure's order.", "The remaining notes are on the crystal's structure and ground state.", "r²SCAN puts Cu's and Ag's filled d levels too high, so such a compound's gap is typically 0.8 to 1.5 eV too narrow, and can close."], "values": {"sites": {"Ag": {"Vzz_1e21_V_per_m2": 8.26, "asymmetry": 0.34}, "B1": {"Vzz_1e21_V_per_m2": 2.62, "asymmetry": 0.18, "Vzz_axis": "at 90° to its shortest bond (to O)", "isotope": "11B", "quadrupole_coupling_size_MHz": 2.57, "highest_NQR_line_MHz": 1.29}, "B2": {"Vzz_1e21_V_per_m2": 2.55, "asymmetry": 0.17, "Vzz_axis": "at 89° to its shortest bond (to O)", "isotope": "11B", "quadrupole_coupling_size_MHz": 2.5, "highest_NQR_line_MHz": 1.26}, "B3": {"Vzz_1e21_V_per_m2": -0.34, "asymmetry": 0.12, "Vzz_axis": "at 89° to its shortest bond (to F)", "isotope": "11B", "quadrupole_coupling_size_MHz": 0.334, "highest_NQR_line_MHz": 0.167}, "B4": {"Vzz_1e21_V_per_m2": 2.51, "asymmetry": 0.28, "Vzz_axis": "at 90° to its shortest bond (to O)", "isotope": "11B", "quadrupole_coupling_size_MHz": 2.47, "highest_NQR_line_MHz": 1.25}, "O1": {"Vzz_1e21_V_per_m2": 7.77, "asymmetry": 0.34, "isotope": "17O", "quadrupole_coupling_size_MHz": 4.81, "highest_NQR_line_MHz": 1.41}, "O2": {"Vzz_1e21_V_per_m2": 7.77, "asymmetry": 0.32, "isotope": "17O", "quadrupole_coupling_size_MHz": 4.81, "highest_NQR_line_MHz": 1.41}, "O3": {"Vzz_1e21_V_per_m2": 9.07, "asymmetry": 0.74, "isotope": "17O", "quadrupole_coupling_size_MHz": 5.61, "highest_NQR_line_MHz": 1.55}, "O4": {"Vzz_1e21_V_per_m2": 7.66, "asymmetry": 0.19, "isotope": "17O", "quadrupole_coupling_size_MHz": 4.74, "highest_NQR_line_MHz": 1.41}, "O5": {"Vzz_1e21_V_per_m2": 9.53, "asymmetry": 0.42, "isotope": "17O", "quadrupole_coupling_size_MHz": 5.9, "highest_NQR_line_MHz": 1.71}, "O6": {"Vzz_1e21_V_per_m2": 8.97, "asymmetry": 0.18, "isotope": "17O", "quadrupole_coupling_size_MHz": 5.55, "highest_NQR_line_MHz": 1.66}, "F": {"Vzz_1e21_V_per_m2": 15.3, "asymmetry": 0.08}}}, "structure": {"cell": {"a": 11.402, "b": 6.558, "c": 7.847, "beta": 109.31}, "sites": [["Ag", "4c", 0.1473, 0, 0.2229], ["B", "4c", 0.0604, 0.3124, 0.8246], ["B", "4c", 0.0968, 0.6654, 0.7868], ["B", "4c", 0.12, 0.5416, 0.2919], ["B", "4c", 0.1935, 0.0142, 0.8103], ["O", "4c", 0.0259, 0.7049, 0.2621], ["O", "4c", 0.0622, 0.3484, 0.2103], ["O", "4c", 0.0995, 0.1132, 0.8526], ["O", "4c", 0.1419, 0.468, 0.8283], ["O", "4c", 0.1873, 0.8058, 0.7982], ["O", "4c", 0.2127, 0.617, 0.2182], ["F", "4c", 0.1742, 0.5094, 0.4796]], "relaxed_in": "r²SCAN", "starting_structure": "a guess, made by putting other elements into another crystal's structure, and relaxing or resizing it with learned potentials"}, "ground_state": {"method": "r²SCAN", "program": "dft", "energy_above_hull_meV_per_atom": 1, "magnetic_order": "none"}, "notes_on_the_results": {"notes": ["By Löwdin's projections, B1's p orbital along the axis of Vzz holds 0.49 electrons, and the two across it 0.61 each on average; B2's p orbital along the axis of Vzz holds 0.50 electrons, and the two across it 0.61 each on average; B4's p orbital along the axis of Vzz holds 0.49 electrons, and the two across it 0.61 each on average. These counts move charge from anions to cations, so they compare only between sites with like neighbours, and to about 0.03 electron. In our tests an imbalance of under 0.2 electron followed the gradient poorly."]}, "run_times": {"this_property": ["r²SCAN single point with electric field gradients (24 atoms, 144 k-points): 11 s on 16 vCPUs (AMD EPYC).", "r²SCAN single point (24 atoms, 144 k-points): 22 s on 16 vCPUs (AMD EPYC).", "Together these used 8.8 vCPU-minutes."]}}